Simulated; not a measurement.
{"formula": "Ba3TmRu2O9", "space_group": "P6_3/mmc", "property": "electric field gradients and quadrupole couplings", "method": {"name": "r²SCAN", "program": "our DFT code", "known_error": "In our tests on 74 crystals, none a known magnet or with a U, 83 quadrupole couplings lay typically 10% from the measured ones, but small ones can be far off, and in four salts with nearly degenerate d orbitals Fe's Mössbauer splittings were mostly 1.6 to 3 times too large."}, "notes": ["The gradients are for atoms at rest. Vzz is the tensor's principal value of largest size. A coupling is the size of eQVzz/h, for the isotope's tabulated quadrupole moment Q (Stone, IAEA, INDC(NDS)-0833, 2021). A site's number counts its element's sites in the structure's order.", "The gradients are those of the magnetic state, whose order, uneven filling of the orbitals or slight distortion can give a site a gradient or an asymmetry that the structure's symmetry forbids. Where it makes a site's atoms differ, the largest is given. An NQR line leaves out the hyperfine field of that order, which would split it.", "Any hyperfine field from the 4f moments of Tm is left out.", "The remaining notes are on the crystal's structure and ground state.", "Tm is calculated as trivalent, with its 4f electrons held in the core, so their moment and levels are left out. Its PAW file is pslibrary's, regenerated with an added f projector that was set by agreement with VASP.", "Tm's empty 4f level may really lie below the conduction band, and narrow the gap.", "r²SCAN can choose the wrong magnetic order, or give one to a crystal that really has none."], "caution": "The crystal's structure or ground state is in some doubt; see the notes after the results.", "values": {"sites": {"Ba1": {"Vzz_1e21_V_per_m2": 1.79, "asymmetry": 0.0, "isotope": "137Ba", "quadrupole_coupling_size_MHz": 10.2, "highest_NQR_line_MHz": 5.11}, "Ba2": {"Vzz_1e21_V_per_m2": 0.61, "asymmetry": 0.0, "isotope": "137Ba", "quadrupole_coupling_size_MHz": 3.49, "highest_NQR_line_MHz": 1.74}, "Tm": {"Vzz_1e21_V_per_m2": null}, "Ru": {"Vzz_1e21_V_per_m2": -9.43, "asymmetry": 0.0, "isotope": "101Ru", "quadrupole_coupling_size_MHz": 105, "highest_NQR_line_MHz": 31.5}, "O1": {"Vzz_1e21_V_per_m2": -5.5, "asymmetry": 0.03, "Vzz_axis": "at right angles to c", "isotope": "17O", "quadrupole_coupling_size_MHz": 3.4, "highest_NQR_line_MHz": 1.02}, "O2": {"Vzz_1e21_V_per_m2": 5.44, "asymmetry": 0.35, "Vzz_axis": "towards a neighbouring Ru", "isotope": "17O", "quadrupole_coupling_size_MHz": 3.37, "highest_NQR_line_MHz": 0.988}}}, "structure": {"cell": {"a": 5.886, "c": 14.348}, "sites": [["Ba", "2b", 0, 0, 0.25], ["Ba", "4f", "1/3", "2/3", 0.096], ["Tm", "2a", 0, 0, 0], ["Ru", "4f", "1/3", "2/3", 0.6609], ["O", "6h", 0.5111, 0.0222, 0.25], ["O", "12k", 0.1746, 0.3492, 0.5872]], "relaxed_in": "r²SCAN", "starting_structure": "a measured one from the Crystallography Open Database"}, "ground_state": {"method": "r²SCAN", "program": "our DFT code", "energy_above_hull_meV_per_atom": 0, "magnetic_order_without_4f_moments": "antiferromagnetic"}, "notes_on_the_results": {"notes": ["In 10²¹ V/m², Vzz comes out as +2.52 (asymmetry 0.00) at Tm. That isn't given as a value, since the 4f electrons are frozen as a round shell, which leaves out their own gradient.", "By Löwdin's projections, O1's p orbital along the axis of Vzz holds 1.73 electrons, and the two across it 1.60 each on average; O2's p orbital along the axis of Vzz holds 1.54 electrons, and the two across it 1.69 each on average. These counts move charge from anions to cations, so they compare only between sites with like neighbours, and to about 0.03 electron. In our tests an imbalance of under 0.2 electron followed the gradient poorly.", "The remaining notes are on the crystal's structure and ground state.", "Without a U, the gap in r²SCAN of a compound with moments on an open d shell can be several times too narrow.", "The ground state leaves out spin–orbit coupling, which is strong on Ru, and can change or remove the moments, and with them the order and any gap."]}, "run_times": {"this_property": ["Our DFT code, r²SCAN single point with electric field gradients (30 atoms, 147 k-points, spin-polarised): 47 s on 16 vCPUs (AMD EPYC).", "Our DFT code, r²SCAN single point (30 atoms, 147 k-points, spin-polarised): 51 s on 16 vCPUs (AMD EPYC).", "Together these used 26 vCPU-minutes."]}}